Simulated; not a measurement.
{"formula": "EuRhAl4Si2", "space_group": "P4/mmm", "property": "altermagnetism and spin splitting", "method": {"name": "r²SCAN", "program": "dft", "known_error": "Its classing of a given order agreed with a second analysis for all 137 antiferromagnets in our tests, so it is as sure as the calculated order and structure."}, "notes": ["These values belong to the calculated collinear order, which may well not be the real one, and another order would have others.", "In the calculated order, spins are opposed in all of the Eu–Eu pairs at 4.17 Å and in none at 5.90 Å. The real crystal's pattern can be another.", "The remaining notes are on the crystal's structure and ground state.", "r²SCAN puts Eu's filled 4f levels too high, which narrows the gap of a compound of divalent Eu or closes it, and its volume can be 5% too small.", "r²SCAN can choose the wrong magnetic order in a metal."], "caution": "The crystal's structure or ground state is in some doubt; see the notes after the results.", "structure": {"cell": {"a": 4.172, "c": 8.226}, "sites": [["Eu", "1a", 0, 0, 0], ["Rh", "1b", 0, 0, 0.5], ["Al", "4i", 0, 0.5, 0.3321], ["Si", "2h", 0.5, 0.5, 0.1425]], "relaxed_in": "r²SCAN", "starting_structure": "a measured one from the Crystallography Open Database"}, "values": {"is_altermagnet": false, "largest_spin_moment_within_a_sphere_μB": 6.78}, "ground_state": {"method": "r²SCAN", "program": "dft", "energy_above_hull_meV_per_atom": 0, "magnetic_order": "antiferromagnetic", "kind_of_order_is_decided_in_this_method": false}, "notes_on_the_results": {"notes": ["It isn't an altermagnet, since a translation takes one spin's atoms to the other's, which makes the two spins' bands the same at every k-point. None of the orders that were searched is one.", "The remaining notes are on the crystal's structure and ground state.", "The magnetic order is undecided, since the lowest states are too close to rank with confidence."]}}